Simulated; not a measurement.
{"formula": "Li2AlO(BO3)", "space_group": "P2_1/c", "property": "relaxed structure and formation energy", "method": {"name": "r²SCAN", "program": "dft", "known_error": "On oxides and halides in our tests, it missed measured formation enthalpies by 0.07 eV per atom and volumes by 1% on average. Its competing phases and elements may have used any of our builds. Put on one zero, their energies agreed within 0.13 meV per atom in nine of ten, but about one magnetic run in fifty ended in another state."}, "notes": ["The hull is built from a list of measured and predicted phases of these elements, in the same method. Most of those were relaxed by a learned potential and then loosely by DFT, which in a few left the potential's cell as it was.", "A label such as Li1 counts that element's sites, in the structure's order.", "The formation energy is relative to bcc Li, fcc Al, α-rhombohedral B and O₂ molecules.", "Our list of phases has no other structure of this formula, so none was compared.", "The gap in r²SCAN is typically 20 to 30% too narrow, by our tests."], "structure": {"cell": {"a": 6.282, "b": 5.049, "c": 10.27, "beta": 95.79}, "sites": [["Li", "4e", 0.1061, 0.1368, 0.2882], ["Li", "4e", 0.2257, 0.1714, 0.5721], ["Al", "4e", 0.4988, 0.6489, 0.658], ["B", "4e", 0.2013, 0.6773, 0.4409], ["O", "4e", 0.0505, 0.7022, 0.8598], ["O", "4e", 0.2642, 0.087, 0.9206], ["O", "4e", 0.3026, 0.6942, 0.0495], ["O", "4e", 0.3992, 0.1441, 0.2157]], "relaxed_in": "r²SCAN", "before_relaxation": {"source": "a measured one from the Crystallography Open Database", "space_group": "P2_1/c", "cell": {"a": 6.272, "b": 5.07, "c": 10.299, "beta": 95.88}, "sites": [["Li", "4e", 0.081, 0.14, 0.288], ["Li", "4e", 0.221, 0.166, 0.572], ["Al", "4e", 0.4993, 0.6448, 0.6581], ["B", "4e", 0.195, 0.686, 0.441], ["O", "4e", 0.0487, 0.7003, 0.8577], ["O", "4e", 0.2608, 0.0867, 0.9237], ["O", "4e", 0.297, 0.695, 0.0496], ["O", "4e", 0.3992, 0.1481, 0.2154]]}}, "values": {"formation_energy_eV_per_atom": -2.752, "energy_above_hull_meV_per_atom": 13, "cohesive_energy_eV_per_atom": 5.79, "band_gap_eV": 5.67, "gap_is_direct": false, "least_direct_gap_eV": 5.73, "density_g_per_cm3": 2.37, "volume_Å3_per_atom": 10.13, "magnetic_order": "none", "dimensions_of_bonding": 3, "is_polar": false, "nearest_neighbours_Å": {"B–O": 1.34, "Al–O": 1.73, "Li–O": 1.91}, "neighbours": {"Li1": "4 O (2 at 1.91, 1 at 2.05 and 1 at 2.12 Å) [LiO₄, with angles of 81 to 126°]", "Li2": "4 O at 1.93 to 2.01 Å [LiO₄ tetrahedron, angles 98 to 116°]", "Al": "4 O at 1.73 to 1.79 Å [AlO₄ tetrahedron, angles 100 to 112°]", "B": "3 O (1 at 1.34, 1 at 1.39 and 1 at 1.41 Å)", "O1": "1 B at 1.34 Å and 3 Li (2 at 1.91 and 1 at 1.94 Å)", "O2": "1 B at 1.41 Å, 1 Al at 1.79 Å (B–O–Al 119°) and 2 Li at 2.01 and 2.12 Å", "O3": "1 B at 1.39 Å, 1 Al at 1.76 Å and 1 Li at 1.93 Å", "O4": "2 Al at 1.73 and 1.74 Å (131° apart) and 2 Li at 1.98 and 2.05 Å"}, "shortest_distances_of_other_pairs_Å": {"Li–Li": 2.6, "Li–Al": 2.71, "Al–Al": 3.15}, "lowest_mixture_of_other_formulas": [{"formula": "LiAlO2", "space_group": "R-3m", "share_of_atoms": 0.5, "formation_energy_eV_per_atom": -2.968, "structure_is_from": "the Materials Project"}, {"formula": "LiBO2", "space_group": "I-42d", "share_of_atoms": 0.5, "formation_energy_eV_per_atom": -2.562, "structure_is_from": "the Materials Project"}], "energy_above_that_mixture_meV_per_atom": 13}, "measured": ["Measured at 293 K: a = 6.272 Å, b = 5.070 Å, c = 10.299 Å and β = 95.88° (Psycharis et al., Journal of Solid State Chemistry 142, 214, 1999; COD 1546510). The relaxed volume is 0.5% smaller. In the measured cell, the relaxed fractional coordinates put every atom within 0.16 Å of its measured place.", "Measured: volume 10.18 Å³/atom (293 K, diffraction)."], "notes_on_the_results": {"notes": ["DFT reaches this structure both by itself and after a learned potential has taken the relaxation's first steps. No distortion of lower symmetry was looked for, except any that an order of spins or orbitals brings, so the crystal may be unstable against one.", "Through its 4 O, Li1 shares edges with 1 Li and 1 Al, and corners with 4 Li (Li–O–Li 91 to 106°), 1 Al and 3 B. Through its 4 O, Li2 shares an edge with 1 Li, and corners with 2 Li (Li–O–Li 91 to 106°), 4 Al and 3 B. Through its 4 O, Al shares an edge with 1 Li, and corners with 5 Li, 2 Al (Al–O–Al 131°) and 2 B. Through its 3 O, B shares corners with 6 Li and 2 Al.", "The relaxed crystal is itself among the listed phases, one from the Materials Project, and the Materials Project or the COD lists a sample in its space group.", "No moments survive from a start with parallel spins.", "The band gap is indirect, from the zone-boundary point k = (0.5, 0.5, 0) to Γ. The least direct gap lies at Γ. Here k is in the reciprocal axes of the conventional cell."]}, "run_times": {"relaxation_and_ground_state": ["The learned potential PET-MAD, first guess at the structure, which DFT may not use (32 atoms): 15 s on 4 vCPUs (AMD EPYC).", "r²SCAN single point, 3 runs (32 atoms): from 8 s (32 k-points, spin-polarised) to 12 s (120 k-points) on 16 vCPUs (AMD EPYC), summing to 30 s.", "r²SCAN relaxation, 2 runs (32 atoms, 5 steps): 10 s (32 k-points) and 11 s (24 k-points) on 16 vCPUs (AMD EPYC).", "r²SCAN single point with band energies, 2 runs (32 atoms, 32 k-points): 10 s (bands at 26 k-points) and 12 s (bands at 73 k-points) on 16 vCPUs (AMD EPYC).", "Together these used 20 vCPU-minutes."]}}